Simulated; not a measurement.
{"material": "amorphous Sb₉Se₉₁", "family": "selector and phase-change alloys", "design": {"base": "Se", "second": "Sb", "second_percent": 9, "third": null, "third_percent": 0, "fourth": null, "fourth_percent": 0}, "nominal_atomic_percent": {"Sb": 9.0, "Se": 91.0}, "method": "One cell of this glass. A learned potential (a NEP) made a melt of about 101 atoms at 1400 K. The DFT code then cooled it on r²SCAN+rVV10's own forces, from 1200 to 300 K at 14 K/ps under 0.3 GPa, at Γ, with large-core PAW datasets, a cutoff of 300 eV, a smearing of 0.15 eV, steps of 10 fs and a loose convergence of the electrons. It then relaxed the atoms and the volume at 0 K, with its usual datasets. One cell's values scatter about the glass's. The load was chosen to bring six trial glasses near their measured densities when a learned potential cooled them. So fast a quench leaves more disorder than a real glass has, and the composition may really crystallise or unmix. The DFT code calculated the cells in r²SCAN+rVV10 at Γ, without spin. A cell counts as relaxed if no force is over 0.15 eV/Å. A learned potential proposes how the ions follow a strain or a field, and directions in which it slides are pinned. That can leave one cell's modulus a fifth too high. The moduli are Voigt's averages, an upper bound. Neighbours are counted within 0.4 Å of the sum of their covalent radii but not across four-membered rings, and their means are over the atoms. The mean bond length averages each kind of bond's median. The formation energy is from the elements' crystals, in the same build and at the same cutoff but on their own k-meshes, with no correction. The electrons' responses are plain r²SCAN's. ε∞ and the Born charges are by perturbation theory, on a shifted 2×2×2 mesh. The spectrum is the DFT code's, of independent electrons on a 2×2×2 mesh, with the empty bands raised by HSE06's shift. Tauc's line is fitted where α is 100,000 to 400,000 per cm. The index is at 1550 nm, from that spectrum alone. The index leaves out the defects' absorption, below the Tauc gap or under 0.25 eV in r²SCAN. From that cut up to the foot of the range of Tauc's fit, or to 0.2 eV above the cut if that is higher, ε₂ is capped by a curve of Tauc's form, (1 − cut/E)², which is scaled to meet the spectrum there, so that ε₂ falls to zero with no step. That shape is a choice. The cut, and the share of ε₂ that the cap keeps, are the whole glass's. A nearly gapless cell's index can be a fifth from the others'.", "check_against_measurements": "None of these values has been checked against measurements.", "atoms_in_the_cell": {"Sb": 10, "Se": 93}, "density_g_per_cm3": 4.371, "youngs_modulus_gpa": null, "mean_coordination": 2.117, "mean_bond_length_angstrom": 2.428, "formation_energy_ev_per_atom": 0.024, "static_dielectric_constant": 9.253, "refractive_index": 2.657, "tauc_gap_ev": 1.519, "bulk_modulus_gpa": null, "shear_modulus_gpa": null, "electronic_dielectric_constant": 7.49, "hse06_gap_between_levels_at_gamma_ev": 1.02, "failures": [], "structure_relaxed_by_dft": {"cubic_cell_side_angstrom": 14.816, "positions_angstrom": {"Sb": [[14.092, 6.942, 7.782], [14.556, 1.863, 2.712], [7.61, 1.482, 7.203], [11.511, 9.819, 6.408], [6.631, 9.514, 12.682], [8.693, 6.472, 13.767], [4.724, 9.556, 9.269], [13.487, 12.665, 11.602], [12.85, 13.39, 5.341], [11.67, 5.659, 2.626]], "Se": [[5.892, 4.078, 3.658], [2.58, 13.772, 10.2], [2.519, 4.753, 4.272], [1.82, 6.721, 3.187], [3.534, 5.741, 7.476], [9.235, 13.736, 9.345], [1.615, 11.949, 13.89], [6.191, 2.297, 14.565], [13.532, 5.972, 13.217], [14.591, 7.253, 11.57], [5.869, 13.305, 4.145], [9.336, 2.785, 3.731], [0.516, 2.061, 10.977], [13.048, 7.685, 1.679], [4.576, 11.939, 8.214], [0.494, 8.807, 6.416], [11.999, 8.309, 8.484], [8.982, 14.104, 2.114], [1.961, 7.454, 12.469], [11.967, 3.067, 11.722], [9.882, 4.589, 9.184], [3.757, 3.983, 10.913], [12.417, 14.449, 10.087], [1.591, 4.726, 6.413], [8.032, 8.753, 10.544], [10.489, 10.128, 0.924], [5.099, 7.454, 12.789], [4.252, 10.148, 0.649], [8.14, 5.029, 10.799], [8.542, 7.015, 1.54], [14.482, 0.533, 7.748], [3.326, 8.406, 3.806], [14.484, 11.133, 3.947], [8.306, 5.386, 6.032], [11.892, 14.49, 12.443], [2.261, 1.185, 2.719], [13.456, 2.588, 7.54], [9.049, 1.265, 9.363], [7.789, 9.357, 7.128], [12.36, 6.004, 6.089], [7.711, 3.751, 2.24], [2.155, 8.97, 8.935], [3.224, 0.03, 6.463], [13.796, 0.602, 0.549], [0.08, 4.035, 1.344], [6.273, 5.528, 13.558], [1.546, 12.856, 1.251], [4.96, 8.424, 2.1], [1.414, 8.256, 14.607], [11.334, 11.852, 3.832], [9.856, 11.154, 12.163], [12.214, 7.635, 14.31], [11.97, 10.517, 11.427], [0.14, 10.137, 14.08], [9.627, 4.137, 14.51], [10.125, 11.957, 14.365], [1.803, 3.61, 12.143], [5.175, 14.275, 12.57], [3.379, 11.402, 6.265], [7.212, 12.796, 10.028], [9.424, 10.983, 7.483], [6.521, 6.095, 4.673], [10.025, 8.134, 4.774], [10.906, 0.141, 6.317], [13.564, 4.995, 4.279], [0.985, 12.529, 8.952], [7.229, 13.172, 12.368], [7.116, 4.015, 7.535], [8.007, 9.303, 4.773], [9.83, 2.788, 12.567], [5.132, 11.166, 4.727], [12.589, 4.046, 0.772], [2.695, 1.424, 0.411], [3.889, 2.172, 7.318], [11.715, 5.122, 10.513], [4.513, 10.584, 11.597], [1.064, 0.318, 5.752], [4.123, 3.265, 0.322], [11.919, 2.134, 5.732], [5.823, 1.694, 12.322], [5.797, 11.929, 0.777], [12.847, 11.874, 7.423], [3.097, 5.948, 9.73], [5.504, 1.286, 8.746], [0.912, 10.518, 10.177], [8.272, 9.332, 1.359], [1.28, 0.003, 11.862], [4.835, 13.632, 2.065], [14.07, 13.292, 1.514], [9.119, 12.675, 3.983], [10.358, 1.174, 2.356], [6.964, 6.796, 9.81], [13.721, 9.099, 4.665]]}}, "notes_on_the_results": {"why_null": "Values of youngs_modulus_gpa, bulk_modulus_gpa and shear_modulus_gpa that aren't known to be sound are left out."}, "run_times": ["melt and quench on a learned NEP in LAMMPS, and an anneal on PET-MAD-S 1.6, of which only 4 hot melts are used here, 6 runs (97 to 104 atoms): 864 to 1,100 s each on 4 vCPUs (AMD EPYC, Intel Xeon).", "r²SCAN+rVV10 dynamics in the DFT code, for one of a quench's four stages, 16 runs (98 to 104 atoms): 163 to 216 s each on one H100.", "r²SCAN+rVV10 relaxation, 4 runs (98 to 104 atoms): 217 to 299 s each on 8 vCPUs (AMD EPYC, Intel Xeon).", "r²SCAN optical spectrum and HSE06 levels in the DFT code, 4 runs (98 to 104 atoms): 123 to 284 s each on 16 vCPUs (AMD EPYC, Intel Xeon).", "r²SCAN+rVV10 elastic constants in the DFT code, with the ions' moves proposed by the learned potential PET-MAD-S 1.6, 4 runs (98 to 104 atoms): 201 to 417 s each on 16 vCPUs (AMD EPYC, Intel Xeon).", "r²SCAN response to a field in the DFT code, 4 runs (98 to 104 atoms): 20 to 28 s each on one H100.", "r²SCAN+rVV10 force constants in the DFT code, along moves proposed by the learned potential PET-MAD-S 1.6, 4 runs (98 to 104 atoms): 130 to 321 s each on 16 vCPUs (AMD EPYC, Intel Xeon)."]}